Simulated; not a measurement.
{"formula": "LiClO4", "space_group": "Pnma", "property": "relaxed structure and ground state", "method": {"name": "HSEsol", "program": "dft", "in_general": "The crystal is relaxed with density functional theory in a plane-wave PAW code, using HSEsol, a hybrid of PBEsol with a quarter of exact exchange at short range, with spin. DFT starts from a learned potential's guess (PET-MAD or PET-OMat) where that lies near the starting structure, and from the starting structure too where the guess goes far. A few collinear magnetic orders are tried wherever a moment survives, and the relaxation keeps the starting symmetry unless such an order lowers it. All this is at 0 K, for perfectly ordered crystals, without zero-point energy, spin–orbit coupling, a Hubbard U or long-range dispersion forces. Here r²SCAN relaxes each crystal first and searches its magnetic orders. HSEsol then relaxes it again on a coarser k-mesh, and its energy is corrected to the usual mesh by the change that r²SCAN shows between the two. In HSE06, where we tested it, that leaves an error of about 2 meV per atom in an insulator, and up to 20 in a metal. Where both functionals give a crystal no moments and a gap of over 0.15 eV, and r²SCAN shows that the coarser mesh displaces its structure, that is corrected in the same way.", "caveats": ["HSEsol keeps HSE06's screening length, which HSE06's authors chose partly by its agreement with 13 solids' measured band gaps, and this crystal may have been among them."]}, "structure": {"cell": {"a": 8.593, "b": 6.787, "c": 4.819}, "sites": [["Li", "4a", 0, 0, 0], ["Cl", "4c", 0.1817, 0.25, 0.4613], ["O", "4c", 0.1279, 0.25, 0.7416], ["O", "4c", 0.3494, 0.25, 0.4556], ["O", "8d", 0.1282, 0.0771, 0.324]], "relaxed_in": "HSEsol", "starting_structure": "a measured one from the Crystallography Open Database", "before_relaxation": {"space_group": "Pnma", "cell": {"a": 8.657, "b": 6.913, "c": 4.832}, "sites": [["Li", "4a", 0, 0, 0], ["Cl", "4c", 0.1826, 0.25, 0.4581], ["O", "4c", 0.129, 0.25, 0.7395], ["O", "4c", 0.3499, 0.25, 0.4533], ["O", "8d", 0.1291, 0.0793, 0.3211]]}}, "values": {"volume_Å3_per_atom": 11.71, "density_g_per_cm3": 2.51, "formation_energy_eV_per_atom": -0.659, "band_gap_eV": 8.58, "least_direct_gap_eV": 8.6, "magnetic_order": "none"}, "measured": ["Measured at an unlisted temperature: a = 8.657 Å, b = 6.913 Å and c = 4.832 Å (Wickleder, Zeitschrift für anorganische und allgemeine Chemie 629, 1466, 2003; COD 1536552). The relaxed volume is 2.8% smaller. In the measured cell, the relaxed fractional coordinates put every atom within 0.03 Å of its measured place."], "notes_on_the_results": {"notes": ["Relaxed LiClO₄: space group Pnma, 24 atoms in the primitive cell, 11.71 Å³ per atom, 2.51 g/cm³", "Neighbours: Li has 6 O (2 at 1.98, 2 at 2.14 and 2 at 2.37 Å) [LiO₆ octahedron, uneven bonds, angles 76 to 104°]. Cl has 4 O (2 at 1.42, 1 at 1.43 and 1 at 1.44 Å). O1 has 1 Cl at 1.43 Å and 2 Li at 2.37 Å. O2 has 1 Cl at 1.44 Å and 2 Li at 2.14 Å. O3 has 1 Cl at 1.42 Å and 1 Li at 1.98 Å. The shortest Li–Li distance is 3.39 Å.", "Formation energy: −0.659 eV per atom, from bcc Li (space group Im-3m), Cl₂ molecules and O₂ molecules.", "Magnetism: no moments.", "r²SCAN had relaxed the crystal to 11.79 Å³ per atom.", "Band gap (HSEsol): 8.58 eV, indirect, from the zone-boundary point k = (0, 0.5, 0) to Γ. The least direct gap is 8.60 eV, at Γ. On this structure r²SCAN's gap is 7.34 eV, and its least direct gap is 7.36 eV. Here k is in the reciprocal axes of the conventional cell."]}, "run_times": {"this_calculation": ["The learned potential PET-MAD, first guess at the structure, which DFT may not use (24 atoms): 15 s on 4 vCPUs (AMD EPYC).", "r²SCAN single point, 2 runs (24 atoms): 9 s (18 k-points) and 18 s (36 k-points, spin-polarised) on 4 vCPUs.", "r²SCAN single point, 2 runs (24 atoms, 144 k-points): 7 to 8 s each on 16 vCPUs.", "r²SCAN relaxation (24 atoms, 36 k-points, 6 steps): 9 s on 16 vCPUs (AMD EPYC).", "HSEsol relaxation (24 atoms, 18 k-points, 7 steps): 4.0 min on 16 vCPUs (AMD EPYC).", "r²SCAN single point with band energies (24 atoms, 36 k-points, bands at 69 k-points): 14 s on 16 vCPUs (Intel Xeon).", "r²SCAN single point with band energies (24 atoms, 36 k-points, bands at 16 k-points): 9 s on 4 vCPUs (Intel Xeon).", "HSEsol single point with band energies (24 atoms, 24 k-points, bands at 2 k-points): 54 s on 16 vCPUs (Intel Xeon).", "Together these used 93 vCPU-minutes."]}}